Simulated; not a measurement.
{"formula": "PdAuTeO6", "space_group": "C2/c", "property": "band gap", "method": {"name": "HSE06, without phonons or spin–orbit coupling, but for the values that name the coupling", "program": "dft", "known_error": "We have no test on such magnets, and in our tests on 44 magnetic insulators of 3d metals HSE06 missed the measured gap by 0.7 eV on average."}, "notes": ["Whether the gap is direct is judged in the zone of the magnetic cell, which is twice as large as the crystal's primitive cell and folds its bands.", "That is with the moments along c, and is only an estimate, since a magnet's band edges may be other states in the two methods.", "The remaining notes are on the crystal's structure and ground state.", "r²SCAN can choose the wrong magnetic order, or give one to a crystal that really has none."], "caution": "The crystal's structure or ground state is in some doubt; see the notes after the results.", "values": {"band_gap_eV": 1.33, "gap_type": "indirect", "least_direct_gap_eV": 1.39, "band_gap_with_spin_orbit_eV": 1.28, "sizes_of_the_largest_moments_within_atomic_spheres_μB": {"Au": 0.5}}, "structure": {"cell": {"a": 5.094, "b": 9.191, "c": 9.672, "beta": 94.94}, "sites": [["Pd", "4e", 0, 0.3735, 0.25], ["Au", "4a", 0, 0, 0], ["Te", "4e", 0, 0.7044, 0.25], ["O", "8f", 0.1571, 0.4592, 0.8616], ["O", "8f", 0.19, 0.1462, 0.8661], ["O", "8f", 0.2039, 0.2213, 0.357]], "relaxed_in": "r²SCAN", "starting_structure": "a calculated one from the Alexandria database"}, "ground_state": {"method": "r²SCAN", "program": "dft", "energy_above_hull_meV_per_atom": 55, "band_gap_eV": 0.29, "band_gap_with_spin_orbit_eV": 0.23, "magnetic_order": "antiferromagnetic", "kind_of_order_is_decided_in_this_method": false}, "notes_on_the_results": {"notes": ["The gap with spin–orbit coupling is HSE06's, less the 0.05 eV that the coupling takes from the gap in r²SCAN on this structure.", "The coupling changes the ground state's gap, and its direct gaps on average, by so little that the bands are taken not to be inverted by it.", "The remaining notes are on the crystal's structure and ground state.", "The crystal's relaxation began in space group P-31c with 18 atoms in the primitive cell, and didn't keep that symmetry.", "The magnetic order is undecided, since the states that were compared may fill their orbitals differently.", "Against the structure on which the magnetic orders were first compared, the lowest one's relaxation strains the crystal by up to 4.8% and shifts atoms by up to 0.40 Å.", "The ground state's band edges weren't searched for again with spin–orbit coupling, so its gap with that may be too wide."]}, "run_times": {"this_property": ["HSE06 single point with band energies, 2 runs (36 atoms, 16 k-points, spin-polarised): 1.8 min (bands at 9 k-points) and 1.9 min (bands at 7 k-points) on 32 vCPUs (AMD EPYC)."]}}